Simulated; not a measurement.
{"formula": "NaMgCuH4", "space_group": "P2_1/m", "property": "effective masses", "method": {"name": "r²SCAN without spin–orbit coupling or phonons, as the bare bands' conductivity masses, averaged over each edge's carriers at 300 K", "program": "The DFT code and BoltzTraP2 26.3.1", "known_error": "In our tests against HSE06 with spin–orbit coupling, r²SCAN's mean masses were 8% off for the electrons of 12 semiconductors and 13% off for the holes of nine, which were mostly too light."}, "notes": ["A carrier's mass is the harmonic mean over directions.", "The distance to the next band is the least at one k-point, among the states within 0.1 eV of the edge.", "Coordinates of k are in the reciprocal axes of the conventional cell.", "The remaining notes are on the crystal's structure and ground state.", "The gap in r²SCAN is typically 20 to 30% too narrow, by our tests."], "values": {"electron_mass_mₑ": 0.57, "electron_masses_by_direction_mₑ": {"at 18° from c": 0.44, "at 18° from the normal to the bc plane": 0.59, "along b": 0.75}, "electron_density_of_states_mass_mₑ": 1.5, "effective_density_of_conduction_states_at_300_K_per_cm3": 4.8e+19, "conduction_bottom_at": "near k = (0.31, 0.37, −0.17)", "distance_to_the_next_conduction_band_eV": 0.0, "hole_mass_mₑ": 1.2, "hole_masses_by_direction_mₑ": {"along b": 0.88, "at 3° from a": 1.3, "at 3° from the normal to the ab plane": 2.0}, "hole_density_of_states_mass_mₑ": 3.5, "effective_density_of_valence_states_at_300_K_per_cm3": 1.6e+20, "valence_top_at": "near k = (0.18, 0.32, 0.29)", "distance_to_the_next_valence_band_eV": 0.08}, "structure": {"cell": {"a": 4.839, "b": 4.989, "c": 6.537, "beta": 107.16}, "sites": [["Na", "2e", 0.2179, 0.25, 0.4326], ["Mg", "2e", 0.2727, 0.25, 0.9672], ["Cu", "2e", 0.7151, 0.25, 0.8193], ["H", "2e", 0.9048, 0.25, 0.0642], ["H", "2e", 0.9335, 0.25, 0.6757], ["H", "4f", 0.4939, 0.0029, 0.2197]], "relaxed_in": "r²SCAN", "starting_structure": "a calculated one from the Alexandria database"}, "ground_state": {"method": "r²SCAN", "program": "dft", "energy_above_hull_meV_per_atom": 12, "magnetic_order": "none"}, "run_times": {"this_property": ["r²SCAN single point with band energies, 5 runs (14 atoms, 60 k-points): from 4 s (bands at 108 k-points) to 11 s (bands at 320 k-points) on 16 vCPUs (Intel Xeon), summing to 37 s.", "r²SCAN single point with band energies (14 atoms, 60 k-points, bands at 2 k-points): 7 s on 4 vCPUs (Intel Xeon).", "BoltzTraP2, band interpolation and Boltzmann transport (14 atoms, 4 bands, 598 irreducible k-points): 7 s on 4 vCPUs (Intel Xeon).", "Together these used 11 vCPU-minutes."]}}